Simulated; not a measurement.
{"formula": "In3AlSb4", "space_group": "P-43m", "property": "Seebeck coefficient against doping and temperature", "of": {"carriers": "holes"}, "method": {"name": "Boltzmann equation at a constant relaxation time, on HSE06's bands with spin–orbit coupling, as our own script fitted them to its levels and r²SCAN's", "program": "The DFT code and BoltzTraP2 26.3.1", "known_error": "In our tests on 16 doped crystals with gaps under 1 eV in r²SCAN, it missed 66 measured coefficients by 20 μV/K in the median, and nine in ten by under 70."}, "notes": ["BoltzTraP2 interpolated the bands from 82 k-points that symmetry leaves distinct, and misses further points near the edges by about 1 meV.", "Each mass is that of one parabolic band with as many holes and the same conductivity or Seebeck coefficient. Those are of the holes alone, and count the undoped crystal's own among them.", "While one sign of carrier conducts, the coefficient depends on how the relaxation time changes with energy, and not on its length. The second set of values has scattering in proportion to the density of states, which in doped crystals missed measurements by more, nearly always falling short, and sometimes had the wrong sign.", "Doping only moves the Fermi level in the static crystal's bands, which is crude at 10²¹ per cm³. Phonon drag and polarons are left out, and whether the crystal can be so doped or so heated isn't calculated.", "The remaining notes are on the crystal's structure and ground state.", "Without spin–orbit coupling, a narrow gap in r²SCAN+rVV10 of a compound of Sb, Te, Hg or Tl can be too wide as well as too narrow.", "With spin–orbit coupling a gap in r²SCAN+rVV10 is usually too narrow, so it needn't be nearer the real one than the gap without."], "caution": "Some of these results are doubtful; see the notes after them.", "structure": {"cell": {"a": 6.427}, "sites": [["In", "3c", 0, 0.5, 0.5], ["Al", "1a", 0, 0, 0], ["Sb", "4e", 0.2415, 0.2415, 0.2415]], "relaxed_in": "r²SCAN+rVV10", "starting_structure": "an ordered model of a disordered alloy, made by putting other elements into a structure from the Materials Project or the Crystallography Open Database and relaxing it with the learned potential PET-OMat"}, "values": {"net_doping_per_cm3": [1e+18, 1e+19, 1e+20, 1e+21], "seebeck_coefficient_microvolt_per_K": {"300 K": [417, 226, 78, 26], "600 K": [511, 317, 143, 53], "900 K": [338, 374, 194, 79]}, "seebeck_coefficient_with_scattering_by_density_of_states_microvolt_per_K": {"300 K": [364, 178, 45, 8], "600 K": [379, 259, 91, 16], "900 K": [-354, 222, 129, 26]}, "conductivity_over_relaxation_time_1e18_per_ohm_m_s": {"300 K": [0.078, 0.77, 7.1, 54], "600 K": [0.073, 0.72, 6.8, 53], "900 K": [0.09, 0.68, 6.5, 53]}, "undoped_seebeck_coefficient_microvolt_per_K": {"600 K": -366, "900 K": -249}, "undoped_seebeck_coefficient_with_scattering_by_density_of_states_microvolt_per_K": {"600 K": -477, "900 K": -313}, "undoped_conductivity_over_relaxation_time_1e18_per_ohm_m_s": {"600 K": 0.0083, "900 K": 0.098}, "undoped_carriers_of_each_sign_per_cm3": {"600 K": 1.5e+16, "900 K": 2.3e+17}, "fermi_level_below_the_valence_band_top_eV": {"300 K": [-0.06, 0.01, 0.13, 0.48], "600 K": [-0.18, -0.05, 0.11, 0.47], "900 K": [-0.32, -0.14, 0.07, 0.46]}, "conductivity_mass_in_electron_masses": {"300 K": [0.36, 0.37, 0.39, 0.53], "600 K": [0.39, 0.39, 0.41, 0.53], "900 K": [0.41, 0.41, 0.43, 0.53]}, "seebeck_mass_in_electron_masses": {"300 K": [0.55, 0.55, 0.59, 0.88], "600 K": [0.58, 0.58, 0.61, 0.9], "900 K": [0.62, 0.63, 0.65, 0.92]}, "highest_power_factor_over_relaxation_time_1e10_W_per_m_K2_s": {"300 K": 4.8, "600 K": 15, "900 K": 33}, "doping_at_that_power_factor_per_cm3": {"300 K": 4e+19, "600 K": 1e+21, "900 K": 1e+21}, "seebeck_coefficient_at_that_power_factor_microvolt_per_K": {"300 K": 129, "600 K": 53, "900 K": 79}, "with_a_coefficient_of_at_least_100_microvolt_per_K": {"highest_power_factor_over_relaxation_time_1e10_W_per_m_K2_s": {"600 K": 14, "900 K": 30}, "doping_at_that_power_factor_per_cm3": {"600 K": 2e+20, "900 K": 5e+20}, "seebeck_coefficient_at_that_power_factor_microvolt_per_K": {"600 K": 118, "900 K": 101}}, "gap_of_these_bands_eV": 0.6}, "ground_state": {"method": "r²SCAN+rVV10", "program": "dft", "energy_above_hull_meV_per_atom": 6, "magnetic_order": "none"}, "notes_on_the_results": {"notes": ["The bands are r²SCAN's, corrected by a fit to HSE06's own levels at 46 k-points. Near the edges the fit misses a point that is left out of it by about 1 meV, on average.", "The bands have a gap of 0.60 eV, against a gap of 0.39 eV in r²SCAN with spin–orbit coupling.", "Within 0.3 eV of their top, the valence bands have maxima at Γ (one valley, shared by 2 bands).", "The undoped crystal's own electrons and holes change the coefficient by 10 μV/K or more up to 10¹⁸ per cm³ at 900 K, and the second set's often at heavier doping and lower temperature too. Those values hang on the gap, and on giving electrons and holes the same relaxation time.", "The undoped values hang on the gap, and the coefficient above all on the assumption that electrons and holes have the same relaxation time. At 600 K they hold only for a perfect crystal, since a real one's defects can outnumber so few carriers. At 300 K the gap is too wide for the sums to give them.", "The highest power factor is sought among the dopings of 10¹⁷ to 10²¹ per cm³ that give the coefficient the carriers' own sign, and leave the Fermi level within 0.5 eV of the gap. At 600 and 900 K it is still rising at one of those limits. At 600 and 900 K its coefficient is under 100 μV/K in size, so the carriers' own conduction of heat would leave a poor thermoelectric.", "The remaining notes are on the crystal's structure and ground state.", "Another structure of this formula, one built by analogy with a form of In₃GaSb₄, in space group I-42m, lies 5 meV per atom below the crystal."]}, "run_times": {"this_property": ["r²SCAN single point, 2 runs (8 atoms): 11 s (32 k-points) and 18 s (128 k-points) on 4 vCPUs (Intel Xeon).", "r²SCAN single point with band energies, 2 runs (8 atoms, 5×5×5 k-mesh): 15 s (bands at 14 k-points) and 20 s (bands at 36 k-points) on 4 vCPUs (Intel Xeon).", "r²SCAN+SOC single point with band energies, 4 runs (8 atoms, 5×5×5 k-mesh): from 7 s (bands at 14 k-points) to 25 s (bands at 50 k-points) on 16 vCPUs (AMD EPYC), summing to 61 s.", "r²SCAN+SOC single point with band energies, 2 runs (8 atoms, 5×5×5 k-mesh): 17 s (bands at 4 k-points) and 18 s (bands at 3 k-points) on 4 vCPUs (AMD EPYC).", "Gaussian-process model of a hybrid's correction to the bands, 4 runs: 1 to 2 s each on 4 vCPUs (AMD EPYC), summing to 7 s.", "HSE06+SOC single point with band energies, 3 runs (8 atoms, 3×3×3 k-mesh, light settings): from 2.4 min (bands at 12 k-points) to 4.1 min (bands at 18 k-points) on 16 vCPUs (AMD EPYC), summing to 9.4 min.", "BoltzTraP2, band interpolation and Boltzmann transport (8 atoms, 20 bands, 82 irreducible k-points): 7 s on 4 vCPUs (AMD EPYC).", "BoltzTraP2, band interpolation and search for valleys (8 atoms, 20 bands, 82 irreducible k-points): 5 s on 4 vCPUs (AMD EPYC).", "Together these used 2.9 vCPU-hours."]}}